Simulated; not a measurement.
{"formula": "LaHf2N3", "space_group": "P-3m1", "property": "electric field gradients and quadrupole couplings", "method": {"name": "r²SCAN", "program": "dft", "known_error": "In our tests on 74 crystals, 83 quadrupole couplings of various elements lay typically 10% from the measured ones, and within 25% four times in five, though small ones can be far off."}, "notes": ["The gradients are for atoms at rest. Vzz is the tensor's principal value of largest size. A coupling is the size of eQVzz/h, for the isotope's tabulated quadrupole moment Q (Stone, IAEA, INDC(NDS)-0833, 2021). A site's number counts its element's sites in the structure's order.", "Spin–orbit coupling is left out, which can move the gradients at and beside Hf. In our tests it moved some heavy elements' by next to nothing, and Bi's in Bi₂Se₃ by over half."], "caution": "Some of these results are doubtful; see the notes after them.", "structure": {"cell": {"a": 3.283, "c": 8.619}, "sites": [["La", "1a", 0, 0, 0], ["Hf", "2d", "1/3", "2/3", 0.342], ["N", "1b", 0, 0, 0.5], ["N", "2d", "1/3", "2/3", 0.7825]], "relaxed_in": "r²SCAN", "starting_structure": "a calculated one from the Open Quantum Materials Database"}, "values": {"sites": {"La": {"Vzz_1e21_V_per_m2": -25.0, "asymmetry": 0.0, "isotope": "139La", "quadrupole_coupling_size_MHz": 125, "highest_NQR_line_MHz": 26.7}, "Hf": {"Vzz_1e21_V_per_m2": 7.89, "asymmetry": 0.0, "isotope": "177Hf", "quadrupole_coupling_size_MHz": 643, "highest_NQR_line_MHz": 138}, "N1": {"Vzz_1e21_V_per_m2": -1.4, "asymmetry": 0.0, "Vzz_axis": "along c", "isotope": "14N", "quadrupole_coupling_size_MHz": 0.692, "highest_NQR_line_MHz": 0.519}, "N2": {"Vzz_1e21_V_per_m2": 0.35, "asymmetry": 0.0, "Vzz_axis": "along c", "isotope": "14N", "quadrupole_coupling_size_MHz": 0.173, "highest_NQR_line_MHz": 0.13}}}, "ground_state": {"method": "r²SCAN", "program": "dft", "energy_above_hull_meV_per_atom": 0, "magnetic_order": "none"}, "notes_on_the_results": {"notes": ["By Löwdin's projections, N1's p orbital along the axis of Vzz holds 1.46 electrons, and the two across it 1.42 each on average; N2's p orbital along the axis of Vzz holds 1.38 electrons, and the two across it 1.41 each on average. These counts move charge from anions to cations, so they compare only between sites with like neighbours, and to about 0.03 electron. In our tests an imbalance of under 0.2 electron followed the gradient poorly.", "At La and Hf, a coarser mesh of k-points may change the gradient by up to a quarter, or by 0.04 × 10²¹ V/m² where it is small."]}, "run_times": {"this_property": ["r²SCAN single point with electric field gradients (6 atoms, 6,250 k-points): 15 s on 16 vCPUs (AMD EPYC).", "r²SCAN single point with electric field gradients (6 atoms, 2,888 k-points): 24 s on 4 vCPUs (AMD EPYC).", "r²SCAN single point (6 atoms, 1,125 k-points): 16 s on 4 vCPUs (AMD EPYC).", "Together these used 6.7 vCPU-minutes."]}}